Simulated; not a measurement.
{"material": "3 layers of MoS₂, stacked as AbA CaC AbA", "series": ["3 layers of MoS₂: the stacking changes", "MoS₂ in alternating (ABA) stacking: the number of layers changes"], "method": "Plane-wave PAW DFT in VASP, with static nuclei and a dipole correction, for a free-standing stack. It's relaxed in r²SCAN+rVV10 at 380 eV and 12×12 k-points, and again in each of rev-vdW-DF2, optB86b-vdW and LDA, on that method's own lattice. The lattice is the lone layer's. HSE06-D3(BJ) gives single points on the r²SCAN+rVV10 structures, at 350 eV and 9×9 k-points. Levels are generalised Kohn–Sham ones, on the mesh and the lines of symmetry, or for HSE06 on its mesh and at the main method's edges and valleys. Spin–orbit coupling is left out unless it's named, and starts with spin were tried in r²SCAN+rVV10. Each layer's type of structure is assumed, and it may never have been made in that form. The stacking is chosen, and keeps its threefold symmetry. It needn't be the lowest. The FFT grids are set by hand, so that compared runs share them, and VASP warns wherever one is under its accurate size.", "definitions": "A stacking's letters are its planes' sites from the bottom, with capitals for the anions and a space between layers. Two layers are parallel if the sites run the same way from the first plane of each to its second. The binding energy is against the layers alone on the same lattice, per area of one interface, and a spacing is between the facing planes of atoms. The potential's step is the electrostatic potential in the vacuum above less that below, and so is positive where the dipole points up. An electron's vacuum level is that much higher below than above. The polarisation is the dipole per area, which is ε₀ times the step. The moved electrons are those that cross the middle of a gap as the layers are put together.", "known_errors": ["Against measurements, r²SCAN+rVV10's mean absolute error, as a share of their mean, is 16% for the steps of BN's and four dichalcogenides' parallel stacks of 2 to 6 layers (chiefly Wang et al., arXiv:2108.07659, and Cao et al., arXiv:2407.20303; 14 values, mostly too low; 18% in changes between like cases, with 13 of 16 the right way; mark met); 0.3% for hexagonal layers' lattice constants, against their bulk crystals' (11 values, mostly too high; 2.2% in changes between like cases, with 53 of 53 the right way; mark met); 1.6% for the distances between layers' middles, against their bulk crystals' (13 values, mostly too high; 3.4% in changes between like cases, with 67 of 67 the right way; mark met). The marks are our own, and were set beforehand.", "r²SCAN+rVV10's steps are 10% off measured ones in bilayers and 20% in thicker stacks, for BN and dichalcogenides. It puts MoS₂'s above those of WS₂, MoSe₂ and WSe₂, where the one study of all four puts it lowest.", "The LDA has no long-range dispersion. Its binding energies in an early sample of bilayers differ from r²SCAN+rVV10's by 34% (144 cases, mostly below, and 50% at worst).", "Band edges and gaps weren't checked against measurements. These methods' gaps, HSE06's included, are usually under a free layer's quasiparticle gap."], "layers": [{"layer": "MoS₂", "structure": "trigonal prismatic (H)", "r²SCAN+rVV10": {"own_lattice_constant_A": 3.171, "strain_percent": 0.0, "size_of_its_own_step_V": 0.0}}], "each_layer_against_the_one_below": ["parallel", "parallel"], "lattice_constant_A": {"r²SCAN+rVV10": 3.171, "rev-vdW-DF2": 3.163, "optB86b-vdW": 3.161, "LDA": 3.12}, "binding_energy_meV_per_A2": {"r²SCAN+rVV10": 21.89, "LDA": 12.67}, "spacings_from_the_bottom_A": {"r²SCAN+rVV10": [3.105, 3.105], "rev-vdW-DF2": [3.018, 3.018], "optB86b-vdW": [3.04, 3.04], "LDA": [2.894, 2.894]}, "potential's_step_mV": {"r²SCAN+rVV10": 0.0, "rev-vdW-DF2": 0.0, "optB86b-vdW": 0.0, "LDA": 0.0, "HSE06-D3(BJ)": 0.0}, "methods_agree_on_its_sign": "too small to tell", "polarisation_pC_per_m": {"r²SCAN+rVV10": 0.0, "rev-vdW-DF2": 0.0, "optB86b-vdW": 0.0, "LDA": 0.0, "HSE06-D3(BJ)": 0.0}, "rise_of_the_mean_potential_at_the_atoms_from_each_layer_to_the_next_mV": {"r²SCAN+rVV10": [61.1, -61.1], "rev-vdW-DF2": [70.1, -70.1], "rev-vdW-DF2 with spin–orbit coupling": [70.1, -70.1], "optB86b-vdW": [65.0, -65.0], "LDA": [94.8, -94.8], "HSE06": [55.6, -55.6]}, "electrons_moved_up_across_each_gap_1e12_per_cm2": {"r²SCAN+rVV10": [-1.8, 1.8]}, "gap_eV": {"r²SCAN+rVV10": 1.177, "rev-vdW-DF2": 1.074, "rev-vdW-DF2 with spin–orbit coupling": 1.044, "optB86b-vdW": 1.107, "LDA": 0.955, "HSE06": 1.587}, "valence_and_conduction_edges_against_the_vacuum_above_eV": {"r²SCAN+rVV10": [-5.619, -4.442], "rev-vdW-DF2": [-5.625, -4.551], "rev-vdW-DF2 with spin–orbit coupling": [-5.622, -4.578], "optB86b-vdW": [-5.598, -4.491], "LDA": [-5.53, -4.575], "HSE06": [-5.857, -4.27]}, "their_places": {"r²SCAN+rVV10": ["Γ, with 22%, 56% and 22% on the layers from the bottom", "K, with 0%, 100% and 0% on the layers from the bottom"], "rev-vdW-DF2 with spin–orbit coupling": ["Γ, with 22%, 56% and 22% on the layers from the bottom", "0.53 of the way from Γ to K, with 22%, 57% and 22% on the layers from the bottom"], "HSE06": ["Γ, with 22%, 56% and 22% on the layers from the bottom", "K, with 0%, 100% and 0% on the layers from the bottom"]}, "r²SCAN+rVV10_structure": {"cell_A": [[2.7463, -1.5856, 0.0], [2.7463, 1.5856, 0.0], [0.0, 0.0, 30.0]], "fractional_positions": {"S": "0.0000 0.0000 0.2407; 0.0000 0.0000 0.3446; 0.6667 0.6667 0.4481; 0.6667 0.6667 0.5519; 0.0000 0.0000 0.6554; 0.0000 0.0000 0.7593", "Mo": "0.3333 0.3333 0.2926; 0.0000 0.0000 0.5000; 0.3333 0.3333 0.7074"}}, "run_times": ["r²SCAN+rVV10 relaxation in VASP, 3 runs (3 atoms): 57 to 117 s each on 8 vCPUs (AMD EPYC, Intel Xeon).", "r²SCAN+rVV10 relaxation in VASP (9 atoms): 232 s on 16 vCPUs (AMD EPYC).", "r²SCAN+rVV10 single point and bands in VASP (9 atoms): 240 s on 16 vCPUs (AMD EPYC).", "rev-vdW-DF2 relaxation in VASP, 3 runs (3 to 9 atoms): 40 to 252 s each on 8 vCPUs (AMD EPYC).", "rev-vdW-DF2 single point and bands in VASP (9 atoms): 108 s on 16 vCPUs (Intel Xeon).", "rev-vdW-DF2 single point and bands with spin–orbit coupling in VASP (9 atoms): 289 s on 32 vCPUs (AMD EPYC).", "optB86b-vdW relaxation in VASP, 3 runs (3 to 9 atoms): 47 to 277 s each on 8 vCPUs (AMD EPYC).", "optB86b-vdW single point and bands in VASP (9 atoms): 113 s on 16 vCPUs (Intel Xeon).", "LDA relaxation in VASP, 3 runs (3 to 9 atoms): 29 to 118 s each on 8 vCPUs (AMD EPYC).", "LDA single point and bands in VASP (9 atoms): 97 s on 16 vCPUs (AMD EPYC).", "r²SCAN+rVV10 single points with spin in VASP (9 atoms): 649 s on 16 vCPUs (AMD EPYC).", "r²SCAN+rVV10 single points of the layers, together and alone, in VASP (9 atoms): 300 s on 16 vCPUs (AMD EPYC).", "HSE06-D3(BJ) single point in VASP (9 atoms): 1,953 s on 32 vCPUs (AMD EPYC)."]}